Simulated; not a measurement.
{"material": "amorphous Al₆₂La₃₈ oxide", "family": "amorphous high-κ oxides", "design": {"base": "Al", "second": "La", "second_percent": 38, "third": null, "third_percent": 0, "fourth": null, "fourth_percent": 0, "nitrogen": 0}, "nominal_atomic_percent": {"Al": 24.8, "La": 15.2, "O": 60.0}, "method": "One cell of this glass, which learned potentials quenched from the melt and DFT then relaxed. One cell's values scatter about the glass's. Springs kept the hot anions from pairing. So fast a quench leaves more disorder than a real glass has, and the composition may really crystallise or unmix. VASP then calculated the cells in r²SCAN+rVV10 at one k-point, without spin. A cell counts as relaxed if no force is over 0.15 eV/Å. A learned potential proposes how the ions follow a strain or a field, and directions in which it slides are pinned. That can leave one cell's modulus a fifth too high. The moduli are Voigt's averages, an upper bound. Neighbours are counted within 1.32 times the cation's usual distance to its three nearest anions, and their means are over the cations. The mean bond length averages each kind of bond's median. The formation energy is from the elements' crystals and molecules, whose runs had their own cutoff and k-meshes, with no correction. The electrons' responses are plain r²SCAN's. The spectrum is of independent electrons on a finer mesh, with the empty bands raised by HSE06's shift. Tauc's line is fitted where α is 30,000 to 200,000 per cm, and no gap is given where it ends well below the cells' lowest transitions. The index is at 633 nm, from ε∞ in a finite field, with that spectrum's dispersion.", "check_against_measurements": {"summary": "Against measurements on dense films and bulk glasses of oxides and oxynitrides, this method's mean error, and its root-mean-square error in a change, were: density 1% low and 5% (45 cases); Young's modulus 18% low and 21% (29 cases); index 1% high and 3% (34 cases); dielectric constant κ 3% low and 37% (76 cases); Tauc gap 13% low and 23% (31 cases, and 1 with no value). Over amorphous materials of all sorts, they were 1% high and 2% for 50 bond lengths, and 1% high and 13% for 53 coordination numbers. No formation energy or thermal conductivity was compared.", "properties": {"density": {"bar": "met", "least_change_taken_as_resolved": "12%"}, "Young's modulus": {"bar": "missed, with an error in a change of 21% (23% among films), against a bar of 11% and 64% for predicting no change", "least_change_taken_as_resolved": "26%"}, "refractive index": {"bar": "missed, with an error in a change of 4.1% among films, against a bar of 3.5% and 19% for predicting no change", "least_change_taken_as_resolved": "7%"}, "dielectric constant κ": {"bar": "missed, with an error in a change of 37% (45% among films), against a bar of 15% and 90% for predicting no change", "least_change_taken_as_resolved": "57%"}, "Tauc gap": {"bar": "missed, with an error in a change of 23%, against a bar of 9% and 39% for predicting no change", "least_change_taken_as_resolved": "26%"}, "mean bond length": {"bar": "missed, with an error in a change of 2.7% among films, against a bar of 2% and 22% for predicting no change", "least_change_taken_as_resolved": "4%"}, "mean coordination number": {"bar": "missed, with an error in a change of 13% (15% among films), against a bar of 10% and 69% for predicting no change", "least_change_taken_as_resolved": "17%"}}}, "atoms_in_the_cell": {"Al": 25, "La": 15, "O": 60}, "density_g_per_cm3": 4.632, "youngs_modulus_gpa": 103.64, "mean_coordination": 5.4, "mean_bond_length_angstrom": 2.17, "formation_energy_ev_per_atom": -3.464, "bulk_modulus_gpa": 86.333, "shear_modulus_gpa": 39.864, "failures": [], "structure_from_the_learned_potential": {"cubic_cell_side_angstrom": 11.005, "positions_angstrom": {"Al": [[1.366, 6.787, 9.202], [1.561, 2.631, 9.096], [7.572, 0.389, 0.318], [3.846, 4.59, 9.399], [2.344, 0.004, 8.177], [2.815, 9.854, 5.824], [4.969, 4.397, 1.289], [5.571, 8.405, 5.141], [10.172, 3.781, 7.685], [2.514, 7.556, 4.326], [1.642, 9.854, 10.786], [4.812, 8.535, 2.333], [6.377, 8.359, 10.472], [3.629, 1.826, 6.26], [10.804, 5.289, 4.94], [7.784, 5.948, 0.635], [10.506, 4.656, 10.551], [5.163, 0.047, 4.24], [2.035, 5.003, 6.919], [9.878, 7.349, 2.792], [6.545, 2.504, 2.758], [1.145, 9.53, 2.734], [5.094, 4.514, 6.547], [1.265, 2.79, 1.03], [10.354, 0.287, 1.307]], "La": [[0.239, 1.377, 5.1], [9.499, 3.418, 2.489], [4.156, 7.43, 7.772], [7.881, 6.466, 7.743], [7.44, 6.044, 4.18], [9.647, 0.375, 8.306], [2.103, 6.601, 1.083], [2.714, 3.879, 3.799], [10.583, 8.496, 6.14], [3.849, 0.931, 0.922], [7.218, 2.98, 9.846], [7.577, 2.554, 5.855], [5.528, 10.882, 8.501], [9.625, 8.43, 10.561], [8.368, 10.506, 3.891]], "O": [[11.004, 3.538, 9.26], [10.742, 1.955, 1.092], [6.212, 7.333, 6.303], [1.731, 6.714, 7.513], [7.159, 1.422, 7.878], [5.693, 8.542, 8.888], [7.442, 6.917, 10.209], [0.952, 1.122, 8.507], [2.85, 10.695, 9.89], [8.858, 4.591, 0.174], [3.28, 7.698, 2.78], [4.858, 3.871, 10.62], [1.359, 10.394, 6.699], [7.511, 9.711, 10.496], [5.011, 2.843, 6.019], [6.457, 5.293, 1.52], [3.491, 5.092, 1.879], [9.454, 6.207, 5.92], [3.681, 0.335, 5.18], [6.116, 10.03, 5.309], [10.964, 10.4, 10.892], [8.718, 10.693, 1.529], [0.271, 3.716, 4.113], [6.378, 1.251, 3.978], [3.566, 9.706, 7.486], [3.559, 5.251, 5.996], [8.643, 1.229, 10.148], [9.255, 8.325, 4.09], [9.599, 10.554, 5.933], [4.928, 2.916, 2.278], [5.178, 8.225, 0.691], [9.815, 5.706, 3.414], [9.175, 1.701, 4.117], [5.098, 5.083, 8.23], [2.551, 3.926, 8.308], [0.348, 4.593, 6.627], [4.787, 10.286, 2.716], [5.936, 7.844, 3.536], [6.754, 4.817, 6.061], [1.416, 8.268, 10.113], [0.621, 4.461, 0.927], [8.594, 4.308, 8.234], [1.669, 9.154, 4.415], [2.291, 2.493, 10.666], [8.729, 7.166, 1.485], [7.463, 2.044, 1.351], [3.771, 8.273, 5.397], [7.418, 3.767, 3.636], [2.905, 6.054, 9.852], [9.496, 8.51, 8.218], [10.864, 6.226, 9.889], [2.232, 9.968, 1.425], [2.231, 2.19, 2.344], [0.347, 8.031, 2.121], [2.222, 2.623, 5.685], [9.844, 2.273, 6.868], [5.866, 0.815, 10.658], [1.351, 6.28, 4.608], [10.984, 10.802, 2.916], [3.597, 1.271, 7.891]]}}, "structure_relaxed_by_dft": {"cubic_cell_side_angstrom": 11.005, "positions_angstrom": {"Al": [[1.358, 6.793, 9.198], [1.558, 2.636, 9.106], [7.565, 0.373, 0.323], [3.856, 4.588, 9.396], [2.355, 0.006, 8.184], [2.814, 9.857, 5.818], [4.967, 4.395, 1.289], [5.57, 8.405, 5.128], [10.162, 3.792, 7.69], [2.52, 7.552, 4.324], [1.651, 9.858, 10.795], [4.811, 8.542, 2.314], [6.38, 8.34, 10.453], [3.632, 1.832, 6.262], [10.805, 5.301, 4.946], [7.793, 5.944, 0.633], [10.509, 4.661, 10.56], [5.163, 0.052, 4.242], [2.033, 4.978, 6.914], [9.886, 7.351, 2.788], [6.546, 2.5, 2.763], [1.149, 9.529, 2.741], [5.099, 4.523, 6.539], [1.257, 2.79, 1.044], [10.345, 0.285, 1.315]], "La": [[0.238, 1.381, 5.106], [9.498, 3.428, 2.492], [4.138, 7.426, 7.758], [7.849, 6.471, 7.746], [7.439, 6.054, 4.18], [9.635, 0.364, 8.295], [2.107, 6.607, 1.071], [2.711, 3.877, 3.802], [10.584, 8.49, 6.153], [3.844, 0.939, 0.925], [7.219, 2.966, 9.873], [7.572, 2.552, 5.861], [5.549, 10.857, 8.504], [9.631, 8.441, 10.566], [8.37, 10.5, 3.909]], "O": [[0.0, 3.553, 9.26], [10.733, 1.956, 1.109], [6.209, 7.304, 6.263], [1.72, 6.704, 7.509], [7.163, 1.391, 7.865], [5.738, 8.499, 8.844], [7.457, 6.907, 10.204], [0.96, 1.126, 8.508], [2.859, 10.703, 9.899], [8.86, 4.579, 0.18], [3.277, 7.713, 2.772], [4.865, 3.862, 10.616], [1.363, 10.409, 6.695], [7.498, 9.707, 10.485], [5.004, 2.855, 6.002], [6.457, 5.294, 1.506], [3.494, 5.101, 1.888], [9.459, 6.216, 5.94], [3.673, 0.342, 5.173], [6.104, 10.033, 5.322], [10.969, 10.399, 10.904], [8.712, 10.675, 1.535], [0.263, 3.723, 4.114], [6.385, 1.251, 3.987], [3.557, 9.692, 7.487], [3.562, 5.265, 5.993], [8.639, 1.214, 10.153], [9.271, 8.332, 4.087], [9.59, 10.554, 5.941], [4.928, 2.918, 2.283], [5.167, 8.229, 0.665], [9.802, 5.714, 3.429], [9.171, 1.701, 4.108], [5.107, 5.084, 8.226], [2.561, 3.919, 8.312], [0.338, 4.593, 6.627], [4.8, 10.295, 2.709], [5.947, 7.864, 3.515], [6.763, 4.811, 6.056], [1.424, 8.276, 10.106], [0.62, 4.464, 0.942], [8.579, 4.311, 8.244], [1.67, 9.15, 4.423], [2.284, 2.494, 10.679], [8.741, 7.16, 1.479], [7.456, 2.024, 1.353], [3.775, 8.281, 5.387], [7.417, 3.777, 3.624], [2.906, 6.05, 9.844], [9.51, 8.561, 8.231], [10.866, 6.24, 9.919], [2.237, 9.979, 1.435], [2.221, 2.19, 2.363], [0.353, 8.032, 2.113], [2.217, 2.65, 5.722], [9.84, 2.284, 6.865], [5.865, 0.807, 10.656], [1.344, 6.286, 4.604], [10.984, 10.801, 2.924], [3.622, 1.256, 7.885]]}}, "run_times": ["melt and quench on the learned potential PET-MAD-S 1.6 (with VASP's single points, to correct its pressure), 6 runs (100 atoms): 4,019 to 7,472 s each on 4 vCPUs (AMD EPYC, Intel Xeon).", "r²SCAN+rVV10 relaxation in VASP, 6 runs (100 atoms): 420 to 933 s each on 16 vCPUs (AMD EPYC, Intel Xeon).", "r²SCAN response to a field in VASP, 4 runs (100 atoms): 1,491 to 2,165 s each on 16 vCPUs (AMD EPYC, Intel Xeon).", "r²SCAN+rVV10 force constants in VASP, 4 runs (100 atoms): 587 to 1,131 s each on 16 vCPUs (AMD EPYC, Intel Xeon).", "r²SCAN+rVV10 elastic constants in VASP, 6 runs (100 atoms): 1,031 to 2,334 s each on 16 vCPUs (AMD EPYC, Intel Xeon).", "HSE06 levels in VASP, 4 runs (100 atoms): 151 to 404 s each on 16 vCPUs (AMD EPYC, Intel Xeon).", "r²SCAN optical spectrum in VASP, 4 runs (100 atoms): 725 to 1,107 s each on 16 vCPUs (AMD EPYC)."]}